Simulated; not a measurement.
{"formula": "NbPdAuZn", "space_group": "P4mm", "property": "electric field gradients and quadrupole couplings", "method": {"name": "r²SCAN", "program": "our DFT code", "known_error": "These runs use's own PAW data, which differ from the ground state's."}, "notes": ["The gradients are for atoms at rest. Vzz is the tensor's principal value of largest size. A coupling is the size of eQVzz/h, for the isotope's tabulated quadrupole moment Q (Stone, IAEA, INDC(NDS)-0833, 2021).", "Spin–orbit coupling is left out, which can move the gradients at and beside Au. In our tests it moved some heavy elements' by next to nothing, and Bi's in Bi₂Se₃ by over half."], "caution": "Some of these results are doubtful; see the notes after them.", "structure": {"cell": {"a": 2.867, "c": 7.654}, "sites": [["Nb", "1a", 0, 0, 0], ["Pd", "1b", 0.5, 0.5, 0.2598], ["Au", "1b", 0.5, 0.5, 0.7246], ["Zn", "1a", 0, 0, 0.4794]], "relaxed_in": "r²SCAN", "starting_structure": "a calculated one from the Alexandria database"}, "values": {"sites": {"Nb": {"Vzz_1e21_V_per_m2": -0.83, "asymmetry": 0.0, "isotope": "93Nb", "quadrupole_coupling_size_MHz": 6.41, "highest_NQR_line_MHz": 1.07}, "Pd": {"Vzz_1e21_V_per_m2": 2.55, "asymmetry": 0.0, "isotope": "105Pd", "quadrupole_coupling_size_MHz": 40.8, "highest_NQR_line_MHz": 12.2}, "Au": {"Vzz_1e21_V_per_m2": -1.34, "asymmetry": 0.0, "Vzz_axis": "along c", "isotope": "197Au", "quadrupole_coupling_size_MHz": 17.8, "highest_NQR_line_MHz": 8.89}, "Zn": {"Vzz_1e21_V_per_m2": -0.34, "asymmetry": 0.0, "isotope": "67Zn", "quadrupole_coupling_size_MHz": 0.996, "highest_NQR_line_MHz": 0.299}}}, "ground_state": {"method": "r²SCAN", "program": "our DFT code", "energy_above_hull_meV_per_atom": 67, "magnetic_order": "none"}, "notes_on_the_results": {"notes": ["By Löwdin's projections in our DFT code, Au's d orbitals hold 9.66 electrons, and dxy + dx²−y² − (dxz + dyz)/2 − dz² is +0.02, with z along the axis of Vzz. These counts move charge from anions to cations, so they compare only between sites with like neighbours, and to about 0.03 electron. A positive imbalance makes Vzz more positive, but uneven p orbitals, which aren't counted, often outweigh it.", "The gradient at Pd is what is left of large parts that cancel. In our repeats of gradients over 0.3 × 10²¹ V/m² that passed our other checks, our DFT code's and VASP's sizes differed by over a quarter at 3 of 36 sites of Pd.", "The gradient at Au is less sure than the known error says. Those of linear gold(I) were 11 to 38% too small, and those of square-planar gold(III) up to 1.9 mm/s off, most of all where the measured one is near zero.", "At Nb, Pd and Zn, a coarser mesh of k-points may change the gradient by up to a quarter, or by 0.04 × 10²¹ V/m² where it is small."]}, "run_times": {"this_property": ["Our DFT code, r²SCAN single point with electric field gradients (4 atoms, 15,680 k-points): 3.2 min on 4 vCPUs (Intel Xeon).", "Our DFT code, r²SCAN single point with electric field gradients on a coarser k-mesh as a check (4 atoms, 6,174 k-points): 42 s on 4 vCPUs (Intel Xeon).", "Our DFT code, r²SCAN single point (4 atoms, 3,072 k-points): 37 s on 4 vCPUs (AMD EPYC).", "Together these used 18 vCPU-minutes."]}}